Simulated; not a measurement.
{"series": "Atoms on a site of W, beside N on a site of S, in monolayer WS₂", "what_changes": "what is put in", "about": "These values are gathered from the members' own records, and the series may have further members that aren't given here. A pair of members is compared in the methods that have both. The methods disagree on it if two put it in opposite orders, each by more than any stated margin, and it's otherwise too close to tell if one is within that margin. Signs are counted likewise. A percentage is null where the mean size is within the margin. Agreement between methods doesn't show that they're right.", "quantities": [{"quantity": "the neutral defect's formation energy, with every element from its own phase, in eV", "methods_and_checks": ["Plane-wave DFT, of single defects or pairs in free-standing monolayers, in cells of 72 to 252 sites at Γ, with no spin–orbit coupling. Each charge's lowest shape and spin was searched for, and charged cells are corrected to a lone defect. HSE06, r²SCAN+rVV10 and rev-vdW-DF2 are relaxed on their own lattices. The screened hybrid, whose exact exchange follows the sheet's screening, is a single point on HSE06's structure. X_Y is X on a site of Y, v a vacancy, ad an adatom and i an interstitial. The levels missed their lab check, by about 15% of the gap against 12 that were measured on substrates, and ordered those no better than chance. HSE06's type of doping was right in 24 of 26 cases. No formation energy was checked against a measurement."], "members": [{"member": "V_W–N_S", "note": "Its reservoir is a metal that HSE06 suits poorly.", "HSE06": 1.85, "r²SCAN+rVV10": 1.34, "rev-vdW-DF2": 1.35}, {"member": "Nb_W–N_S", "HSE06": 1.15, "r²SCAN+rVV10": 0.69, "rev-vdW-DF2": 0.78}], "agreement": {"margin": 0.1, "all methods": {"on_each_member's_sign": {"agree": 2, "disagree": 0}, "on_each_pair's_order": {"agree": 1, "disagree": 0}}, "r²SCAN+rVV10 against HSE06": {"on_each_member's_sign": {"agree": 2, "disagree": 0}, "on_each_pair's_order": {"agree": 1, "disagree": 0}, "mean_difference": -0.485, "mean_absolute_difference_as_percent_of_the_mean_size": 32.3, "mean_absolute_difference_in_changes_between_members_as_percent_of_their_mean_size": 7.1}, "rev-vdW-DF2 against HSE06": {"on_each_member's_sign": {"agree": 2, "disagree": 0}, "on_each_pair's_order": {"agree": 1, "disagree": 0}, "mean_difference": -0.435, "mean_absolute_difference_as_percent_of_the_mean_size": 29.0, "mean_absolute_difference_in_changes_between_members_as_percent_of_their_mean_size": 18.6}}}, {"quantity": "the (0/-1) level, in eV above the middle of each method's own gap", "methods_and_checks": ["Plane-wave DFT, of single defects or pairs in free-standing monolayers, in cells of 72 to 252 sites at Γ, with no spin–orbit coupling. Each charge's lowest shape and spin was searched for, and charged cells are corrected to a lone defect. HSE06, r²SCAN+rVV10 and rev-vdW-DF2 are relaxed on their own lattices. The screened hybrid, whose exact exchange follows the sheet's screening, is a single point on HSE06's structure. X_Y is X on a site of Y, v a vacancy, ad an adatom and i an interstitial. The levels missed their lab check, by about 15% of the gap against 12 that were measured on substrates, and ordered those no better than chance. HSE06's type of doping was right in 24 of 26 cases. No formation energy was checked against a measurement."], "members": [{"member": "V_W–N_S", "note": "HSE06's gap is 2.36 eV.", "HSE06": -0.16, "screened hybrid": -0.13, "r²SCAN+rVV10": -0.06, "rev-vdW-DF2": -0.04}, {"member": "Nb_W–N_S", "note": "HSE06's gap is 2.36 eV.", "HSE06": -0.22, "screened hybrid": -0.19, "r²SCAN+rVV10": -0.11, "rev-vdW-DF2": -0.09}], "agreement": {"margin": 0.1, "all methods": {"on_each_member's_sign": {"agree": 0, "disagree": 0, "too_close_to_tell": 2}, "on_each_pair's_order": {"agree": 0, "disagree": 0, "too_close_to_tell": 1}}, "screened hybrid against HSE06": {"on_each_member's_sign": {"agree": 2, "disagree": 0}, "on_each_pair's_order": {"agree": 0, "disagree": 0, "too_close_to_tell": 1}, "mean_difference": 0.03, "mean_absolute_difference_as_percent_of_the_mean_size": 15.8, "mean_absolute_difference_in_changes_between_members_as_percent_of_their_mean_size": null}, "r²SCAN+rVV10 against HSE06": {"on_each_member's_sign": {"agree": 1, "disagree": 0, "too_close_to_tell": 1}, "on_each_pair's_order": {"agree": 0, "disagree": 0, "too_close_to_tell": 1}, "mean_difference": 0.105, "mean_absolute_difference_as_percent_of_the_mean_size": 55.3, "mean_absolute_difference_in_changes_between_members_as_percent_of_their_mean_size": null}, "rev-vdW-DF2 against HSE06": {"on_each_member's_sign": {"agree": 0, "disagree": 0, "too_close_to_tell": 2}, "on_each_pair's_order": {"agree": 0, "disagree": 0, "too_close_to_tell": 1}, "mean_difference": 0.125, "mean_absolute_difference_as_percent_of_the_mean_size": 65.8, "mean_absolute_difference_in_changes_between_members_as_percent_of_their_mean_size": null}}}]}